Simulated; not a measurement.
{"formula": "NiTi3V2(PO4)6", "space_group": "R3", "property": "lattice thermal conductivity", "of": {"temperature_K": 300}, "method": {"name": "the phonons' Boltzmann equation with three-phonon, four-phonon and isotope scattering but none by spins, and wave-like tunnelling between branches, on forces from r²SCAN+U", "program": "The DFT code, phono3py 4.13 and FourPhonon 1.3, with our own scripts for the force constants", "known_error": "In our test of r²SCAN near 300 K on 44 crystals that are bonded in three dimensions, it lay typically 13% above single crystals' measured values and 50% above polycrystals', and one in ten was off by a factor of 2. None of those was a metal or a magnet, or held hydrogen."}, "notes": ["The crystal is taken as perfectly ordered, and any mixing of its elements on one kind of site, as in a solid solution, would usually lower the conductivity, and greatly if their masses differ widely.", "The conductivity is a mean over directions, for the perfect lattice as it is at 0 K, whether or not that survives to this temperature.", "The force constants were fitted to the forces in 92 randomly displaced supercells, with Born charges found by perturbation theory with PBEsol+U, on the crystal as relaxed in that, with a U of 6.2 eV on Ni and 2.4 eV on V.", "The forces are those of the ferromagnetic state that was calculated, at 0 K. Heat that the spins carry is left out, and so is their scattering of phonons. That scattering would lower the lattice's part, above all where the spins are disordered. In our test at 300 K, MnF₂, MnO and MnTe, and NiO and Fe₂O₃ with a U, came out at 0.7 to 1.4 times their measured conductivities, but Cr₂O₃ at 3.4 times.", "The strongest bonds set the cubic forces' share, which says little of a loosely held atom.", "The carriers' medians are weighted by the heat that each mode carries, and that of the free path needn't be the product of the other two. These medians follow whichever modes still carry the heat, so more scattering can raise them.", "Branches are counted from the lowest at each wavevector.", "The phonons' mesh has 225 wavevectors, and a listed mode's share of the heat is that of all its equivalent wavevectors together. The modes nearest Γ also stand for the longer waves that the mesh misses, so their shares, and those of the lowest frequencies, depend on the mesh.", "Tunnelling between branches is in the conductivity, and is left out of the shares of the heat and of the medians.", "An element's sites are numbered in the order in which the structure lists them.", "The heat capacity and the diffusivity too are the vibrations' alone.", "Wavevectors q are in the reciprocal axes of the conventional cell.", "The remaining notes are on the crystal's structure and ground state.", "In our tests on oxides, the gap in r²SCAN with a U missed measured ones by 0.5 eV on average, and was about as often too wide as too narrow.", "r²SCAN+U can choose the wrong magnetic order, or give one to a crystal that really has none."], "caution": "The crystal's structure or ground state is in some doubt; see the notes after the results.", "values": {"conductivity_W_per_m_K": 4.0, "conductivity_by_axis_W_per_m_K": {"a": 4.1, "b": 4.1, "c": 3.9}, "isotopically_pure_conductivity_W_per_m_K": 4.0, "conductivity_in_100_nm_grains_W_per_m_K": 2.8, "conductivity_by_axis_within_one_100_nm_grain_W_per_m_K": {"a": 2.8, "b": 2.8, "c": 2.7}, "frequency_below_which_heat_is_carried_in_100_nm_grains_cm-1": {"50%": 76, "90%": 190}, "percent_of_heat_by_the_lowest_three_branches_in_100_nm_grains": 64, "lattice_thermal_diffusivity_mm2_per_s": 1.8, "isochoric_heat_capacity_MJ_per_m3_K": 2.23, "heat_carriers": {"median_free_path_nm": 59, "median_speed_km_per_s": 4.1, "median_lifetime_ps": 11, "percent_of_heat_capacity_that_carries_half_the_heat": 0.31}, "frequency_below_which_heat_is_carried_cm-1": {"50%": 60, "90%": 166}, "percent_of_heat_by_frequency_cm-1": {"0 to 50": 45, "50 to 75": 19, "75 to 100": 12, "100 to 125": 3, "125 to 150": 6, "150 to 175": 5, "175 to 200": 3, "200 to 225": 1, "over 225": 4}, "percent_of_heat_by_branch": {"1": 29, "2": 29, "3": 19, "4": 0, "5": 1, "6": 1, "7 to 108": 22}, "modes_that_carry_the_most_heat": [{"branch": 3, "at": "q = (1/5, 0, 0)", "equivalent_wavevectors": 6, "frequency_cm-1": 72, "speed_km_per_s": 7.1, "lifetime_ps": 9.2, "percent_of_heat": 7.2}, {"branch": 1, "at": "q = (1/5, 0, 0)", "equivalent_wavevectors": 6, "frequency_cm-1": 39, "speed_km_per_s": 4.2, "lifetime_ps": 24, "percent_of_heat": 6.7}, {"branch": 2, "at": "q = (1/5, 0, 0)", "equivalent_wavevectors": 6, "frequency_cm-1": 40, "speed_km_per_s": 4.3, "lifetime_ps": 23, "percent_of_heat": 6.6}, {"branch": 2, "at": "q = (0, 1/5, 1/3)", "equivalent_wavevectors": 6, "frequency_cm-1": 46, "speed_km_per_s": 4.2, "lifetime_ps": 29, "percent_of_heat": 6.4}, {"branch": 1, "at": "q = (0, 1/5, 1/3)", "equivalent_wavevectors": 6, "frequency_cm-1": 44, "speed_km_per_s": 4.1, "lifetime_ps": 28, "percent_of_heat": 5.8}, {"branch": 3, "at": "q = (0, 0, 1/3)", "equivalent_wavevectors": 2, "frequency_cm-1": 41, "speed_km_per_s": 7.5, "lifetime_ps": 32, "percent_of_heat": 5.2}, {"branch": 2, "at": "q = (1/5, 0, 1/3)", "equivalent_wavevectors": 6, "frequency_cm-1": 46, "speed_km_per_s": 4.3, "lifetime_ps": 20, "percent_of_heat": 4.5}, {"branch": 1, "at": "q = (1/5, 0, 1/3)", "equivalent_wavevectors": 6, "frequency_cm-1": 44, "speed_km_per_s": 3.9, "lifetime_ps": 21, "percent_of_heat": 4.0}], "heat_capacity_weighted_anharmonic_linewidth_percent_of_frequency": 2.1, "cubic_forces_at_classical_thermal_displacements_percent_of_harmonic": 13, "four_phonon_percent_of_heat_carrying_phonons_scattering": 14, "tunnelling_percent_of_conductivity": 17}, "structure": {"cell": {"a": 8.565, "c": 20.625}, "sites": [["Ni", "3a", 0, 0, -0.0009], ["Ti", "3a", 0, 0, 0.2132], ["Ti", "3a", 0, 0, 0.5037], ["Ti", "3a", 0, 0, 0.7162], ["V", "3a", 0, 0, 0.36], ["V", "3a", 0, 0, 0.8589], ["P", "9b", 0.0405, 0.3741, 0.7728], ["P", "9b", 0.0399, 0.6681, 0.2755], ["O", "9b", 0.0018, 0.8097, 0.6698], ["O", "9b", 0.0044, 0.1906, 0.1674], ["O", "9b", 0.0036, 0.2043, 0.0449], ["O", "9b", 0.0184, 0.8365, 0.2824], ["O", "9b", 0.0224, 0.1851, 0.7823], ["O", "9b", 0.159, 0.6908, 0.2166], ["O", "9b", 0.1635, 0.4888, 0.1049], ["O", "9b", 0.1664, 0.6924, 0.5976]], "relaxed_in": "r²SCAN+U (U = 2.4 eV on Ni, 1.4 eV on Ti and 1 eV on V)", "starting_structure": "a calculated one from the Alexandria database"}, "ground_state": {"method": "r²SCAN+U", "program": "dft", "energy_above_hull_meV_per_atom": 28, "magnetic_order": "ferromagnetic", "kind_of_order_is_decided_in_this_method": false}, "notes_on_the_results": {"notes": ["The conductivity would be 18% higher without four-phonon scattering, and unchanged in the relaxation-time approximation.", "Our own correction for the longest sound waves, which phono3py's mesh samples poorly, gives 16% of the conductivity.", "The grains' walls are taken to scatter every phonon. The conductivity in grains includes 0.68 W/(m K) of tunnelling, which was calculated again with the walls' scattering added to the modes' widths. The values by axis within one grain include tunnelling.", "Tunnelling isn't calculated again for the mean values without four-phonon scattering and with one isotope of each element, but is held at 0.68 W/(m K).", "By the fitted force constants, the lowest optical mode at Γ is 100 cm⁻¹, with 85% of its kinetic energy on O (37% on O6 and 32% on O1) and 10% on P; and the lowest mode of the waves that double the cell, at q = (1/2, 0, 1/2), is 74 cm⁻¹, with 59% of its kinetic energy on O (15% on O6 and 10% on O3), 13% on P and 10% on Ti. A mode can be low because its atoms are heavy, so these shares needn't show which atom is held most loosely.", "A separate calculation of its harmonic spectrum, by frozen waves, found no imaginary mode at its own wavevectors.", "The remaining notes are on the crystal's structure and ground state.", "The lowest calculated mixture of competing phases rests on the fitted energy of Ni, with which that metal's compounds are usually off by 0.1 eV for each of its atoms, and seldom by over 0.3. Alloys and other metal-rich compounds of Ni are left out in r²SCAN+U, and one of them might lower the mixture.", "The magnetic order is undecided, since the lowest states are too close to rank with confidence."]}, "run_times": {"this_property": ["Drawing of randomly displaced supercells: 6 s on 4 vCPUs (AMD EPYC).", "r²SCAN+U single point, 96 runs (spin-polarised): from 44 s (108 atoms, 4 k-points) to 12 min (180 atoms, 4 k-points) on 16 vCPUs (Intel Xeon), summing to 4.7 h.", "PBEsol+U single point (36 atoms, 3×3×3 k-mesh, spin-polarised): 41 s on 4 vCPUs (Intel Xeon).", "PBEsol+U single point, 2 runs (36 atoms, spin-polarised): 36 s (98 k-points) and 38 s (128 k-points) on 16 vCPUs (Intel Xeon).", "PBEsol+U relaxation (36 atoms, 50 k-points, spin-polarised, 7 steps): 59 s on 16 vCPUs (Intel Xeon).", "PBEsol+U single point with band energies, 3 runs (36 atoms, 98 k-points, spin-polarised): from 39 s (bands at 12 k-points) to 1.8 min (bands at 71 k-points) on 16 vCPUs (Intel Xeon), summing to 3.6 min.", "PBEsol+U DFPT permittivity and Born charges with their ground state (36 atoms, 4×4×4 k-mesh, further k-points of its own for the field's response, spin-polarised): 2.5 min on 16 vCPUs (Intel Xeon).", "phono3py and FourPhonon, phonon Boltzmann transport with three-phonon scattering and randomly sampled four-phonon processes, after a fit of force constants to given forces (36 atoms, 225 three-phonon q-points): 26 min on 16 vCPUs (Intel Xeon).", "Together these used 85 vCPU-hours."]}}